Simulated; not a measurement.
{"material": "amorphous Ta₅₄Lu₃₅Al₁₁ oxide", "nominal_atomic_percent": {"Al": 3.62, "Lu": 11.51, "O": 67.11, "Ta": 17.76}, "how_its_cells_were_made": "The learned potential PET-MAD-S 1.6 cooled 6 melts of about 101 atoms (starting temperature 4200 to 4500 K) at 93 to 99 K/ps, with its pressure corrected to DFT's, to 45% of their starting temperature, and then to 300 K in a few ps. VASP, in r²SCAN+rVV10 without spin, then relaxed each glass's atoms and volume at 0 K. Springs kept the hot anions from pairing. So fast a quench leaves more disorder than a real glass has, and the composition may really crystallise or unmix.", "cell": "Number 3 of 6. One cell's values scatter about the glass's.", "atoms_in_the_cell": {"Al": 4, "Lu": 12, "O": 69, "Ta": 18}, "structure": {"method": "A learned potential's quench, last relaxed in r²SCAN+rVV10 by our DFT code.", "cubic_cell_side_angstrom": 11.101, "positions_angstrom": {"Al": [[10.72, 0.85, 1.59], [4.28, 8.42, 8.14], [10.55, 6.96, 6.39], [1.78, 6.57, 9.06]], "Lu": [[10.04, 7.34, 10.96], [6.14, 5.88, 9.4], [4.33, 3.75, 5.05], [1.36, 9.63, 10.26], [6.03, 10.89, 6.07], [8.47, 4.23, 5.52], [3.91, 7.48, 0.22], [5.25, 0.9, 1.15], [7.9, 6.81, 2.65], [0.7, 3.08, 4.32], [3.38, 3.41, 9.94], [0.89, 3.89, 1.11]], "O": [[0.3, 2.28, 2.33], [5.26, 9.91, 7.86], [7.66, 9.05, 3.32], [4.53, 5.71, 5.68], [0.65, 6.48, 7.73], [7.77, 9.37, 9.45], [7.15, 10.75, 1.23], [6.58, 5.43, 1.4], [8.44, 6.17, 9.94], [2.98, 3.84, 1.0], [3.74, 6.34, 2.03], [4.04, 1.44, 10.49], [1.18, 8.17, 2.62], [9.6, 0.06, 2.64], [0.73, 5.02, 3.16], [3.51, 8.09, 6.54], [5.48, 10.58, 10.55], [5.87, 1.23, 7.99], [1.65, 10.47, 4.08], [5.75, 10.7, 3.67], [0.7, 2.39, 7.65], [9.9, 2.52, 5.14], [10.27, 5.06, 6.5], [8.17, 8.1, 0.79], [7.48, 5.98, 6.27], [5.65, 7.23, 7.81], [3.25, 10.75, 5.94], [6.31, 3.53, 6.0], [7.12, 1.74, 2.64], [4.73, 1.54, 5.17], [7.37, 3.96, 9.23], [1.71, 1.54, 5.47], [1.14, 7.42, 10.48], [1.33, 9.63, 6.99], [0.98, 0.27, 9.01], [3.38, 7.26, 9.16], [3.45, 0.28, 2.43], [1.81, 4.24, 5.99], [10.38, 9.25, 9.82], [0.82, 10.67, 1.19], [4.93, 3.98, 8.39], [1.93, 4.78, 8.95], [6.12, 6.98, 3.87], [2.86, 2.71, 3.71], [3.56, 8.83, 3.78], [10.84, 0.24, 6.34], [10.04, 6.88, 2.01], [5.34, 4.03, 3.2], [7.95, 0.61, 4.89], [10.59, 5.14, 0.0], [10.14, 3.54, 9.02], [3.17, 1.33, 8.02], [5.51, 8.64, 1.6], [8.31, 2.61, 7.17], [5.88, 8.82, 5.49], [5.65, 3.02, 0.87], [3.17, 9.83, 9.06], [2.95, 9.28, 0.69], [9.74, 6.75, 4.63], [1.26, 2.65, 10.45], [0.9, 7.56, 5.23], [8.05, 10.59, 6.98], [5.77, 7.79, 10.35], [4.55, 5.31, 10.73], [9.57, 0.64, 8.46], [10.12, 1.29, 11.1], [8.49, 3.51, 0.74], [8.13, 4.59, 3.41], [9.66, 8.26, 7.24]], "Ta": [[3.19, 0.93, 4.29], [5.48, 8.79, 3.5], [2.28, 8.95, 5.51], [7.14, 3.55, 2.12], [2.11, 9.81, 2.3], [9.01, 4.41, 10.27], [6.82, 9.17, 0.03], [1.67, 0.49, 7.09], [0.12, 6.77, 3.44], [6.43, 3.0, 7.79], [7.83, 10.94, 3.09], [5.91, 6.87, 5.94], [9.2, 1.08, 6.35], [9.2, 9.73, 8.32], [4.57, 4.78, 1.55], [0.72, 4.36, 7.44], [4.43, 0.17, 9.04], [10.96, 1.75, 9.5]]}}, "density": {"method": "The volume that VASP's r²SCAN+rVV10 gave after the learned potential's quench.", "known_error": "It was 4% from the measured density (root mean square) in 45 oxide glasses and dense films.", "g_per_cm3": 7.97}, "thermal_conductivity": {"method": "Calculated by the harmonic theory of Allen and Feldman, in r²SCAN+rVV10 without spin, by our plane-wave PAW DFT code. That relaxed the cell's atoms again at its volume, to 0.003 eV/Å, and found its force constants by perturbation theory, at 500 eV and Γ. They were interpolated to 4×4×4 wavevectors, with the long-ranged forces of the Born charges. A mode's diffusivity sums its couplings to the others by the heat flux, and we gave that sum's delta function a Gaussian's standard deviation of 1.1 meV, which is four spacings of the lower half of the modes. The modes have Bose–Einstein statistics, and the structure is frozen at every temperature. Anharmonicity, the long free paths of sound waves, any electrons' heat and a film's interfaces are left out.", "known_error": "It usually reads low, and it failed its check on films. For about 55 bulk oxide glasses at room temperature, it gave a median 0.8 of the measured value, and 0.65 to 1.1 for eight in ten. About a quarter of those were measured as diffusivities, which we multiplied by our own heat capacities. For 19 oxide and nitride films the median was 0.8 too, but that range was 0.5 to 1.6, and it predicted the changes between one laboratory's films no better than assuming none. In–Zn and In–Ga–Zn oxides read 0.45 to 0.75, and no oxide of Hf or Zr could be checked. Other temperatures are nearly unchecked, and the cold values can be much lower still, as Si₃N₄'s was at 100 K.", "at_300_k_w_per_m_k": 0.703, "along_x_y_and_z_at_300_k_w_per_m_k": [0.68, 0.707, 0.723], "by_temperature_w_per_m_k": {"100 K": 0.367, "150 K": 0.492, "200 K": 0.585, "250 K": 0.654, "300 K": 0.703, "400 K": 0.767, "500 K": 0.804, "600 K": 0.826}}, "dielectric_response": {"method": "Perturbation theory in r²SCAN+rVV10 by our DFT code, on a shifted 2×2×2 mesh, with the ions' part from the harmonic modes at Γ. One soft mode can dominate that part in a cell.", "known_error": "These weren't themselves checked against measurements. In 356 oxide cells both constants were a median 2% above those of a method in VASP, whose static constant erred by about 25% against measured oxides. That one was 1.6 to 1.8 times too high for five of nine films with much La or Zr, and only 0.4 to 0.6 of the four highest measured constants, those of Nb₂O₅, SrTa₂O₆, LaLuO₃ and a bismuth borate.", "electronic_dielectric_constant": 4.01, "static_dielectric_constant": 16.4, "mean_born_charges_e": {"Al": 3.14, "Lu": 3.89, "O": -2.35, "Ta": 5.71}}, "run_times": ["r²SCAN+rVV10 relaxation, perturbation theory with a field and Allen–Feldman sums in our DFT code (103 atoms): 1,077 s on 16 vCPUs (AMD EPYC)."]}